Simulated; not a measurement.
{"formula": "Sc5Mg2Pd2Ga", "space_group": "P4/mbm", "property": "Bader charges", "method": {"name": "r²SCAN, with Bader's analysis of the density", "program": "our DFT code", "known_error": "In our tests on over 100 crystals, our DFT code's and VASP's mean charges of an element differed by 0.01 e in the median, and by about 0.3 e at most, in perchlorates, where our DFT code's match a calculation with all the electrons."}, "notes": ["Sites are numbered by element in the order of the structure's list, and are given only where an element's atoms differ by 0.05 e or more.", "A Bader charge is not an oxidation state: in a salt it's usually smaller, and in an alloy it also counts how the atoms share the space.", "Our own script averages the atoms' charges, and gives any maximum of the density on a bond between two like atoms of a non-metal or metalloid to those atoms.", "Electrons between the atoms, as in an electride, count as an atom's unless the density has a maximum there."], "values": {"mean_charges_e": {"Sc": 1.35, "Mg": 0.59, "Pd": -2.81, "Ga": -2.33}, "charges_of_unlike_sites_e": {"Sc1": 1.39, "Sc2": 1.34}, "mean_basin_volumes_Å3": {"Sc": 14.0, "Mg": 17.3, "Pd": 37.0, "Ga": 34.6}}, "structure": {"cell": {"a": 11.255, "c": 3.365}, "sites": [["Sc", "2c", 0, 0.5, 0.5], ["Sc", "8j", 0.0653, 0.1966, 0.5], ["Mg", "4g", 0.1752, 0.6752, 0], ["Pd", "4g", 0.3693, 0.8693, 0], ["Ga", "2a", 0, 0, 0]], "relaxed_in": "r²SCAN", "starting_structure": "a calculated one from the Alexandria database"}, "ground_state": {"method": "r²SCAN", "program": "our DFT code", "energy_above_hull_meV_per_atom": 43, "magnetic_order": "none"}, "run_times": {"this_property": ["Our DFT code, r²SCAN single point with Bader charges (20 atoms, 256 k-points): 30 s on 16 vCPUs (Intel Xeon)."]}}